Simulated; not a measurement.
{"molecule": "AgCl(NH3)", "what": "The cross section and rate for the ionisation of amminechlorosilver by electrons, with its polarisability, in the gas", "formula": "H3AgClN", "ligands": {"NH3": "ammine"}, "about": "Each species is calculated as one molecule in vacuum, in its lowest form found. Molecules are chosen to fill series, and some have never been made.", "series": ["The ions of MCl(NH3), in the gas", "The ions of AgClL (L neutral), in the gas"], "method": {"structure": "The lowest form found of the neutral, a singlet, from starts that the learned potential OrbMol-v2 proposed. It was relaxed in ωB97X-D3(BJ), in PySCF.", "cross_section": "The binary-encounter-Bethe (BEB) model of Kim and Rudd (Phys. Rev. A 50, 3954), a formula with no fitted constant, on the binding and kinetic energies of Hartree–Fock orbitals from PySCF 2.15.1. Those are in def2-TZVP. The level with the largest share (94%) of the orbital that ωB97X-D3(BJ)'s ion lacks is moved to ωB97M-V's vertical ionisation energy, as is any that lies above that, and the others keep Hartree–Fock's energies, which are often too deep. The rates depend strongly on those levels, so they're rougher than the peak. It's the total over all the ions that a collision gives, but leaves out excitation followed by autoionisation. Orbitals of like energies are listed together. Atoms beyond Ne have that basis uncontracted, and SBKJC core potentials, after Huo and Kim (Chem. Phys. Lett. 319, 576). Ionisation from those cores is left out.", "on_G₀W₀'s_levels": "The same sum, on ωB97X-D3(BJ)'s orbitals in that basis, with their binding energies from PySCF's G₀W₀ (density-fitted, by analytic continuation), and with no level moved. Each estimates a band of the photoelectron spectrum, without spin–orbit coupling, though beyond about 20 eV a real band often breaks up into satellites. Levels that DFT puts deeper than 40 eV only keep DFT's energies, and are marked so. A level's make-up is Löwdin's, in the free atoms' orbitals.", "dipole_and_polarisability": "ωB97M-V without its VV10 term, in PySCF, with all electrons in x2c-TZVPPall and diffuse functions. The polarisability is the electronic part alone, from the dipole in small static fields."}, "checks_against_measurements": ["On 1 measured peak cross section of a transition metal's compound, BEB on Hartree–Fock's levels is off by 0.30 Å² (2.0%), but that is too few to judge. BEB on G₀W₀'s levels is off by 9.7%.", "The rates, and the cross sections away from the peak, aren't checked.", "On 23 measured first photoelectron bands of transition metals' compounds (mostly closed shells), G₀W₀ is off by a mean of 0.25 eV (2.6%) and at most 0.7 eV, which passes the limit of 5% that was set beforehand. Their deeper levels aren't checked.", "On 16 measured polarisabilities (of hydrides, halides, three metallocenes and OsO4), ωB97M-V is off by a mean of 0.31 Å³ (3.6%), which passes the limit of 6% that was set beforehand, as do its trends. It had no case like this one, so this counts as unchecked."], "vertical_ionisation_energy_eV": {"ωB97M-V": 9.17, "PBE0-D3(BJ)": 9.09, "r²SCAN-D4": 9.06, "B2GP-PLYP-D3(BJ)": 9.17, "CCSD(T)": 9.23}, "Hartree–Fock_orbitals_[binding_eV,kinetic_eV,electrons]": [[9.7, 27.5, 4, "moved to the ionisation energy"], [9.9, 36.3, 2], [12.8, 61.6, 2], [14.1, 90.6, 8], [16.4, 54.1, 2], [19.8, 36.6, 4], [26.2, 15.2, 2], [33.7, 49.3, 2], [74.5, 75.7, 6], [116.2, 50.6, 2], [425.6, 601.9, 2]], "BEB_cross_section_Å²": {"10 eV": 0.307, "12 eV": 1.29, "15 eV": 2.8, "20 eV": 5.26, "30 eV": 8.7, "50 eV": 11.5, "70 eV": 12.1, "100 eV": 11.8, "200 eV": 9.56, "500 eV": 5.76, "1000 eV": 3.54}, "its_peak": {"eV": 74, "Å²": 12.1}, "BEB_rate_coefficient_for_Maxwellian_electrons_m³_per_s": {"kT = 2 eV": {"value": 5.8e-16, "with_the_methods'_highest_and_lowest_ionisation_energies": [5.6e-16, 6.1e-16]}, "kT = 3 eV": {"value": 3.8e-15, "with_the_methods'_highest_and_lowest_ionisation_energies": [3.8e-15, 4e-15]}, "kT = 5 eV": {"value": 2.1e-14, "with_the_methods'_highest_and_lowest_ionisation_energies": [2.1e-14, 2.1e-14]}, "kT = 10 eV": {"value": 9.3e-14, "with_the_methods'_highest_and_lowest_ionisation_energies": [9.3e-14, 9.5e-14]}}, "on_G₀W₀'s_levels": {"G₀W₀_levels_[binding_eV,kinetic_eV,electrons,make-up]": [[9.2, 31.2, 4, "90% Cl 3p"], [9.5, 41.5, 2, "54% Cl 3p, 25% Ag 4d"], [11.6, 57.4, 2, "39% Ag 4d, 31% Cl 3p"], [12.1, 87.9, 8, "95% Ag 4d"], [15.0, 50.7, 2, "62% N 2p, 27% Ag 4d"], [19.0, 37.3, 4, "66% N 2p, 30% H 1s"], [22.2, 15.4, 2, "93% Cl 3s"], [30.1, 50.3, 2, "61% N 2s, 35% H 1s"], [65.0, 76.2, 6, "100% Ag 4p", "DFT's"], [102.8, 51.5, 2, "99% Ag 4s", "DFT's"], [394.4, 601.4, 2, "100% N 1s", "DFT's"]], "BEB_cross_section_Å²": {"10 eV": 0.313, "12 eV": 1.27, "15 eV": 3.19, "20 eV": 5.96, "30 eV": 9.76, "50 eV": 12.8, "70 eV": 13.4, "100 eV": 13.1, "200 eV": 10.6, "500 eV": 6.36, "1000 eV": 3.9}, "its_peak": {"eV": 74, "Å²": 13.4}, "BEB_rate_coefficient_for_Maxwellian_electrons_m³_per_s": {"kT = 2 eV": 6.2e-16, "kT = 3 eV": 4.2e-15, "kT = 5 eV": 2.3e-14, "kT = 10 eV": 1e-13}, "agreement": "Its first level, at 9.22 eV, is within 1% of ωB97M-V's vertical ionisation energy without its spin–orbit shift. Its peak is 11% above that on Hartree–Fock's levels, and its rate at kT = 3 eV is 10% above theirs."}, "in_ωB97M-V": {"dipole_moment_D": 9.75, "mean_polarisability_Å³": 8.18}, "atoms_in_ωB97X-D3(BJ)_Å": "Ag 0.000 0.000 0.000; Cl -0.859 -0.995 1.860; N 0.816 0.956 -1.773; H 0.199 0.839 -2.569; H 1.717 0.563 -2.021; H 0.944 1.951 -1.625", "run_times": ["ωB97X-D3(BJ) relaxations of a neutral species, with its vibrations, and its single points in four functionals and with spin–orbit coupling, and its ions at that structure, its Hartree–Fock orbitals and its dipole in small fields, in PySCF (6 atoms): 294 s on 4 vCPUs (AMD EPYC).", "ωB97X-D3(BJ) single points of a neutral and its cation, with the neutral's Hartree–Fock orbitals and G0W0 levels, in PySCF (6 atoms): 42 s on 4 vCPUs (AMD EPYC)."]}